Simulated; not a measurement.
{"formula": "Hf6ZnBi2", "space_group": "P-62m", "property": "optical response and colour of a metal", "method": {"name": "r²SCAN", "program": "dft", "known_error": "In our tests on 21 metals, its reflectance near 633 nm missed the measured one by 4 percentage points in the median, but by 19 to 28 in copper, TiN and AuAl₂, and in an earlier test by 38 in VN."}, "notes": ["The spectrum is that of independent particles, without local fields or spin–orbit coupling. The free electrons' damping isn't calculated, but taken as 0.1 eV. The transitions between bands are smeared by 0.1 eV, and their lifetimes, which would smooth peaks and dips, are left out.", "A reflectance is a flat surface's at normal incidence, and the colour is that of its mirror reflection in daylight. They and ε are means over polarisations. The film is free-standing and has that mean ε, and the sunlight is AM1.5G. The sphere is far smaller than the wavelength, and a value for a range is a mean over photon energy.", "The lowest plasmon is taken as the first energy at which ε₁ rises through zero with an ε₂ under 2, or under 5 if that zero is sharp. The strongest peak of energy loss can lie far higher. Over 8 eV ε₁ often grazes zero, so the plasmon can be many eV wide, and another zero could have counted. Its energy hasn't been tested against measurement."], "values": {"unscreened_plasma_energy_of_free_electrons_eV": 2.71, "least_unscreened_plasma_energy_over_polarisations_eV": 1.74, "polarisation_of_plasmon_and_onset": "along c", "lowest_plasmon_eV": 17.45, "interband_onset_eV": null, "reflectance_percent": {"450 nm": 45, "550 nm": 51, "633 nm": 53, "650 nm": 53}, "permittivity_at_633_nm": {"ε1": 5.1, "ε2": 23}, "interband_ε2": {"0.5 eV": 24, "0.75 eV": 28, "1 eV": 29, "1.25 eV": 29, "1.5 eV": 20, "2 eV": 22, "3 eV": 14, "5 eV": 10}, "colour_CIELAB": {"L*": 77, "a*": -2, "b*": 5, "C*": 6}, "sunlight_absorbed_by_an_opaque_piece_percent": 48, "daylight_through_a_10_nm_film_percent": 22, "width_of_hyperbolic_range_eV": 0.0, "absorption_of_a_small_sphere_in_water_um2_per_um3": {"400 to 700 nm": 13, "700 to 1350 nm": 4.4}, "mean_interband_ε2_from_800_to_2500_nm": 27}, "structure": {"cell": {"a": 7.668, "c": 3.861}, "sites": [["Hf", "3f", 0.3924, 0, 0], ["Hf", "3g", 0.763, 0, 0.5], ["Zn", "1a", 0, 0, 0], ["Bi", "2d", "1/3", "2/3", 0.5]], "relaxed_in": "r²SCAN", "starting_structure": "a calculated one from the Open Quantum Materials Database"}, "ground_state": {"method": "r²SCAN", "program": "dft", "energy_above_hull_meV_per_atom": 0, "magnetic_order": "none"}, "notes_on_the_results": {"notes": ["The free electrons' plasma energy is 2.71 eV (1.7 across c and 4.0 along c). The plasmon is given for light polarised along c, where the crystal conducts best. That polarisation's ε₁ first rises through zero at 0.69 eV, but with an ε₂ of 16 that is too damped to count as a plasmon. The lowest zero that is sharp, or has little loss, is the plasmon at 17.45 eV.", "Up to 8 eV, the mean ε₂ of the transitions between bands has local peaks of 32 at 1.1 eV and 9.9 at 7.1 eV. For light polarised along c, the ε₂ of the transitions between bands is already over 1 at 0.3 eV, the lowest energy that is looked at, so no onset is given. A clear window, in which it stays under 1 just above the plasmon, is looked for only where the plasmon lies under 5 eV.", "At 633 nm, depending on the polarisation, it reflects 52% across c and 54% along c, a contrast of 2 points.", "The absorption of a small sphere of it in water has no strong, clear peak between 0.5 and 5 eV, but rises to 49 μm² per μm³ by 5 eV. The sphere's plasmon needs ε₁ near −3.5 and a small ε₂.", "From 0.3 eV, the lowest energy that is looked at, to 0.68 eV, ε₁ is negative for one polarisation and positive for another, and that is the widest of several such stretches. But to count as hyperbolic it has to be larger in size than ε₂ in both, and no such range is 0.05 eV wide. Within that stretch it comes nearest at 0.59 eV, where ε is 24 + 30i across c and −14 + 17i along c."]}, "run_times": {"this_property": ["r²SCAN single point with independent-particle optics (9 atoms, 396 k-points, 186 bands, k·p interpolation between the k-points): 2.2 min on 4 vCPUs (AMD EPYC)."]}}